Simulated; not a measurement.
{"formula": "W3MoTe4Se4", "space_group": "P-6m2", "property": "electric field gradients and quadrupole couplings", "method": {"name": "r²SCAN+rVV10", "program": "dft", "known_error": "In our tests on 74 crystals, 83 quadrupole couplings of various elements lay typically 10% from the measured ones, and within 25% four times in five, though small ones can be far off."}, "notes": ["The gradients are for atoms at rest. Vzz is the tensor's principal value of largest size. A coupling is the size of eQVzz/h, for the isotope's tabulated quadrupole moment Q (Stone, IAEA, INDC(NDS)-0833, 2021). A site's number counts its element's sites in the structure's order.", "Spin–orbit coupling is left out, which can move the gradients at and beside W and Te. In our tests it moved some heavy elements' by next to nothing, and Bi's in Bi₂Se₃ by over half.", "We haven't compared a gradient at W1 and W2 with measurement, so the known error doesn't cover it.", "The remaining notes are on the crystal's structure and ground state.", "The ground state's two gaps alone don't show whether spin–orbit coupling has inverted the bands.", "With spin–orbit coupling a gap in r²SCAN+rVV10 is usually too narrow, unless the bands are inverted, so it needn't be nearer the real one than the gap without."], "caution": "The crystal's structure or ground state is in some doubt; see the notes after the results.", "values": {"sites": {"W1": {"Vzz_1e21_V_per_m2": -20.4, "asymmetry": 0.0}, "W2": {"Vzz_1e21_V_per_m2": -14.3, "asymmetry": 0.0}, "Mo": {"Vzz_1e21_V_per_m2": -8.58, "asymmetry": 0.0, "Vzz_axis": "along c", "isotope": "95Mo", "quadrupole_coupling_size_MHz": 4.56, "highest_NQR_line_MHz": 1.37}, "Te1": {"Vzz_1e21_V_per_m2": -15.3, "asymmetry": 0.0}, "Te2": {"Vzz_1e21_V_per_m2": -15.1, "asymmetry": 0.0}, "Se1": {"Vzz_1e21_V_per_m2": -10.1, "asymmetry": 0.0}, "Se2": {"Vzz_1e21_V_per_m2": -11.1, "asymmetry": 0.0}}}, "structure": {"cell": {"a": 3.416, "c": 27.348}, "sites": [["W", "1a", 0, 0, 0], ["W", "2h", "1/3", "2/3", 0.2505], ["Mo", "1b", 0, 0, 0.5], ["Te", "2g", 0, 0, 0.1829], ["Te", "2g", 0, 0, 0.3181], ["Se", "2h", "1/3", "2/3", 0.0595], ["Se", "2h", "1/3", "2/3", 0.4407]], "relaxed_in": "r²SCAN+rVV10", "starting_structure": "a calculated one from the Alexandria database"}, "ground_state": {"method": "r²SCAN+rVV10", "program": "dft", "energy_above_hull_meV_per_atom": 60, "magnetic_order": "none"}, "notes_on_the_results": {"notes": ["By Löwdin's projections, Mo's d orbitals hold 5.19 electrons, and dxy + dx²−y² − (dxz + dyz)/2 − dz² is −0.03, with z along the axis of Vzz. These counts move charge from anions to cations, so they compare only between sites with like neighbours, and to about 0.03 electron. A positive imbalance makes Vzz more positive, but uneven p orbitals, which aren't counted, often outweigh it.", "The remaining notes are on the crystal's structure and ground state.", "The crystal's relaxation began in space group P3m1 with 12 atoms in the primitive cell, and ended within 0.03 Å of the higher symmetry of space group P-6m2.", "In r²SCAN+rVV10, a gap as narrow as this crystal's is often half the real one, or less."]}, "run_times": {"this_property": ["r²SCAN+rVV10 single point with electric field gradients (12 atoms, 242 k-points): 45 s on 4 vCPUs (AMD EPYC).", "r²SCAN+rVV10 single point (12 atoms, 242 k-points): 66 s on 4 vCPUs (AMD EPYC).", "Together these used 7.4 vCPU-minutes."]}}